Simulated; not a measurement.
{"formula": "Sc4SiSe3", "space_group": "I4/mmm", "property": "orbital make-up of the electronic states", "method": {"name": "r²SCAN, with Löwdin's projections of the states", "program": "our DFT code", "known_error": "In our tests on 61 crystals, our DFT code and VASP agreed within 0.05 eV on a centre and 1 point on a share nine times in ten, but another choice of orbitals often changes a share by 10 to 60% of itself, and typically moves a centre by 0.1 eV, or by 0.3 for an early metal's d and 0.7 for a metal's p."}, "notes": ["Our DFT code projects the states on free atoms' orbitals, made orthogonal by Löwdin's method, and our own script averages over energy, so counts and shares are approximate.", "A shell's centre is the mean energy of the middle 80% of its filled states, over all its element's atoms, and its marks are the means around their 10% and 90% points. Its count includes its share of the bonds, so a formally empty shell has one too.", "Energies are from the Fermi level, and states are counted down to −17 eV. A shell may have gaps between its marks, so its centre is a mean and needn't be a level. Weight in a distant band can pull a mark far out, and the centre too.", "Densities of states are of both spins, and are converged to about 5%, except beside narrow peaks and in dips. Those at the Fermi level are averaged over about 0.1 eV, so beside a steep edge they take in its tail.", "The rest of the states lies in shells that aren't named, such as most elements' outer s, or in no orbital, as between the atoms. Most metals' empty p shells aren't projected on, so their neighbours' counts and shares take in part of that weight.", "The d shell of Sc is wide enough to take in part of the neighbours' states, so its weight in the filled states and at the Fermi level can be too high.", "These states are calculated without spin–orbit coupling, which would split Se 4p."], "structure": {"cell": {"a": 5.449, "c": 11.011}, "sites": [["Sc", "4c", 0, 0.5, 0], ["Sc", "4e", 0, 0, 0.2375], ["Si", "2a", 0, 0, 0], ["Se", "2b", 0, 0, 0.5], ["Se", "4d", 0, 0.5, 0.25]], "relaxed_in": "r²SCAN", "starting_structure": "a calculated one from the Alexandria database"}, "values": {"filled_shells": {"Sc 3d": {"electrons_per_atom": 1.9, "centre_eV": -3.14, "lower_mark_eV": null, "upper_mark_eV": -0.3}, "Si 3p": {"electrons_per_atom": 3.4, "centre_eV": -2.27, "lower_mark_eV": -4.6, "upper_mark_eV": -1.5}, "Se 4p": {"electrons_per_atom": 4.7, "centre_eV": -4.97, "lower_mark_eV": -6.2, "upper_mark_eV": -3.8}}, "states_at_the_fermi_level_per_eV_per_atom": 0.41, "mean_states_per_eV_per_atom_in_ranges_from_the_fermi_level": {"−1.5 to 0 eV": 0.2, "−0.3 to 0 eV": 0.36, "0 to 0.3 eV": 0.44, "0 to 1.5 eV": 0.89}, "shares_at_the_fermi_level_percent": {"Sc 3d": 86, "Se 4p": 5, "Si 3p": 3, "the rest": 6}, "states_at_the_fermi_level_per_eV_per_atom_of_its_element": {"Sc 3d": 0.71, "Si 3p": 0.1, "Se 4p": 0.053}}, "ground_state": {"method": "r²SCAN", "program": "our DFT code", "energy_above_hull_meV_per_atom": 3, "magnetic_order": "none"}, "notes_on_the_results": {"notes": ["Part of Sc 3d lies far down, among the s bands, which pull its lower mark down to −8.0 eV, so that isn't given as a value.", "Within 1.5 eV of the Fermi level the density of states, per eV and atom and averaged over about 0.1 eV, is highest (1.53) at the upper end of that range. Within 1.5 eV of the Fermi level it is lowest (0.078) at −1.20 eV."]}, "run_times": {"this_property": ["Our DFT code, r²SCAN single point with density of states (8 atoms, 7×7×7 k-mesh, 14×14×14 k-mesh for the density of states): 7 s on 16 vCPUs (AMD EPYC)."]}}